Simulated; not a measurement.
{"formula": "Y3CoAl3", "space_group": "C2/m", "property": "altermagnetism and spin splitting", "method": {"name": "r²SCAN", "program": "dft", "known_error": "Its classing of a given order agreed with a second analysis for all 137 antiferromagnets in our tests, so it is as sure as the calculated order and structure."}, "notes": ["The remaining notes are on the crystal's structure and ground state.", "r²SCAN puts the magnetic metals Cr, Fe and Co too low in energy beside many of their compounds, so one that has been made can seem unstable, most of all where that element is among its competing phases.", "A non-collinear magnetic order, of which none was calculated, may be lower.", "r²SCAN can give a metal moments that are too large, or that the real one lacks, and can choose the wrong order."], "values": {"is_altermagnet": false, "largest_spin_moment_within_a_sphere_μB": 1.21}, "structure": {"cell": {"a": 11.429, "b": 3.717, "c": 15.281, "beta": 106.77}, "sites": [["Y", "4i", 0.0174, 0, 0.3877], ["Y", "4i", 0.1251, 0, 0.9225], ["Y", "4i", 0.2417, 0, 0.241], ["Co", "4i", 0.2921, 0, 0.6261], ["Al", "4i", 0.3172, 0, 0.4636], ["Al", "4i", 0.4029, 0, 0.923], ["Al", "4i", 0.4774, 0, 0.7702]], "relaxed_in": "r²SCAN", "starting_structure": "a calculated one from the Alexandria database"}, "ground_state": {"method": "r²SCAN", "program": "dft", "energy_above_hull_meV_per_atom": 37, "magnetic_order": "antiferromagnetic"}, "notes_on_the_results": {"notes": ["In the calculated order, spins are parallel out to 3.72 Å, and opposed in all of the Co–Co pairs at 4.13 Å. The real crystal's pattern can be another.", "It isn't an altermagnet, since a translation takes one spin's atoms to the other's, which makes the two spins' bands the same at every k-point. None of the orders that were searched is one."]}}